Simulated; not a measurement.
{"formula": "Cu3NbSe2S2", "space_group": "Cmm2", "property": "orbital make-up of the electronic states", "method": {"name": "r²SCAN, with Löwdin's projections of the states", "program": "our DFT code", "known_error": "In our tests on 61 crystals, our DFT code and VASP agreed within 0.05 eV on a centre and 1 point on a share nine times in ten, but another choice of orbitals often changes a share by 10 to 60% of itself, and typically moves a centre by 0.1 eV, or by 0.3 for an early metal's d and 0.7 for a metal's p."}, "notes": ["Our DFT code projects the states on free atoms' orbitals, made orthogonal by Löwdin's method, and our own script averages over energy, so counts and shares are approximate.", "A shell's centre is the mean energy of the middle 80% of its filled states, over all its element's atoms, and its marks are the means around their 10% and 90% points. Its count includes its share of the bonds, so a formally empty shell has one too.", "Energies are from the valence-band top, and states are counted down to −12 eV, or −17 for Nb 4d, Se 4p and S 3p. A shell may have gaps between its marks, so its centre is a mean and needn't be a level. Weight in a distant band can pull a mark far out, and the centre too.", "The shares of the highest filled and the lowest empty state are means over any states that are degenerate with them. Those within 0.3 eV can differ, since a flatter band nearby can outweigh that state.", "The rest of the states lies in shells that aren't named, such as most elements' outer s, or in no orbital, as between the atoms. Most metals' empty p shells aren't projected on, so their neighbours' counts and shares take in part of that weight.", "These states are calculated without spin–orbit coupling, which would split Se 4p.", "The remaining notes are on the crystal's structure and ground state.", "r²SCAN puts Cu's and Ag's filled d levels too high, so such a compound's gap is typically 0.6 to 1.1 eV too narrow, and can close."], "structure": {"cell": {"a": 7.763, "b": 8.004, "c": 5.568}, "sites": [["Cu", "2a", 0, 0, 0], ["Cu", "4c", 0.25, 0.25, 0.4815], ["Nb", "2a", 0, 0, 0.4952], ["Se", "4d", 0.2585, 0, 0.7445], ["S", "4e", 0, 0.2344, 0.2519]], "relaxed_in": "r²SCAN", "starting_structure": "a calculated one from the Materials Project"}, "values": {"filled_shells": {"Cu 3d": {"electrons_per_atom": 9.7, "centre_eV": -2.18, "lower_mark_eV": -3.9, "upper_mark_eV": -1.0}, "Nb 4d": {"electrons_per_atom": 4.2, "centre_eV": null, "lower_mark_eV": null, "upper_mark_eV": -1.2}, "Se 4p": {"electrons_per_atom": 4.5, "centre_eV": -3.1, "lower_mark_eV": -4.9, "upper_mark_eV": -0.7}, "S 3p": {"electrons_per_atom": 4.6, "centre_eV": -3.7, "lower_mark_eV": -5.4, "upper_mark_eV": -0.9}}, "shares_within_0.3_eV_of_the_valence_band_top_percent": {"Cu 3d": 41, "Se 4p": 31, "S 3p": 25, "Nb 4d": 1, "the rest": 3}, "shares_within_0.3_eV_of_the_conduction_band_bottom_percent": {"Nb 4d": 49, "Se 4p": 15, "S 3p": 12, "Cu 3d": 10, "the rest": 13}, "shares_of_the_highest_filled_state_percent": {"Se 4p": 45, "Cu 3d": 38, "S 3p": 14, "the rest": 2}, "shares_of_the_lowest_empty_state_percent": {"Nb 4d": 50, "Se 4p": 14, "S 3p": 12, "Cu 3d": 11, "the rest": 13}}, "ground_state": {"method": "r²SCAN", "program": "our DFT code", "energy_above_hull_meV_per_atom": 0, "magnetic_order": "none"}, "notes_on_the_results": {"notes": ["Part of Nb 4d lies far down, among the s bands, which pull its lower mark down to −8.6 eV, and can pull its centre too, which comes out at −3.42 eV, so neither is given as a value."]}, "run_times": {"this_property": ["Our DFT code, r²SCAN single point with density of states (8 atoms, 5×5×5 k-mesh, 10×10×10 k-mesh for the density of states): 17 s on 16 vCPUs (AMD EPYC)."]}}